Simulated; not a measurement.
{"formula": "Sr2AlZrO6", "space_group": "Fm-3m", "property": "magnetic moments under pressure", "method": {"name": "r²SCAN, from cells of slightly less and more volume with the shape and atoms relaxed, at 0 K", "program": "dft", "known_error": "In our tests of r²SCAN on three strongly magnetic metals, the net moment's fall with pressure was within 12% of the measured one in two of them, but three times too small in YFe₂, and in 29 crystals whose d ln m/d ln V was 1 or more, another meta-GGA found no magnetic order in half, and typically differed by a factor of two in the rest."}, "notes": ["The remaining notes are on the crystal's structure and ground state.", "r²SCAN can give a metal moments that are too large, or that the real one lacks, and can choose the wrong order."], "caution": "The crystal's structure or ground state is in some doubt; see the notes after the results.", "structure": {"cell": {"a": 7.934}, "sites": [["Sr", "8c", 0.25, 0.25, 0.25], ["Al", "4a", 0, 0, 0], ["Zr", "4b", 0.5, 0.5, 0.5], ["O", "24e", 0.2388, 0, 0]], "relaxed_in": "r²SCAN", "starting_structure": "a calculated one from the Alexandria database"}, "values": {"log_moment_slope_with_log_volume": 0.45, "hydrostatic_bulk_modulus_GPa": 165}, "ground_state": {"method": "r²SCAN", "program": "dft", "energy_above_hull_meV_per_atom": 71, "magnetic_order": "ferromagnetic", "kind_of_order_is_decided_in_this_method": false}, "notes_on_the_results": {"notes": ["With 2% less and more volume (steps of 0.02 in ln V), and the shape and atoms relaxed, in the same magnetic order, the pressure changes by +3.43 and −3.15 GPa, which is a bulk modulus of 165 GPa.", "The integral of the spin density's size, which is 0.12 μB per atom, changes by −0.98% when squeezed and by +0.80% when stretched, so d ln m/d ln V is 0.45. The net moment changes by −0.005 and +0.003 μB per formula unit.", "The remaining notes are on the crystal's structure and ground state.", "The magnetic order is undecided, since the lowest states are too close to rank with confidence.", "The crystal's carriers and moments are those of holes in its anions' p bands. A functional without exact exchange spreads such holes too far, and so can a hybrid on the same symmetric structure. A real crystal would probably trap them, on single anions or in bonds between two, and not be a magnetic metal."]}, "run_times": {"this_property": ["r²SCAN relaxation in a fixed cell, 3 runs (10 atoms, 9×9×9 k-mesh, spin-polarised): from 5 s (1 step) to 14 s (3 steps) on 16 vCPUs (Intel Xeon), summing to 28 s."]}}